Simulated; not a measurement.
{"formula": "Na2LiAlH6", "space_group": "R-3", "property": "refractive index and optical absorption", "method": {"name": "r²SCAN by independent particles, moved to HSE06's gap, without excitons, local fields, phonons or spin–orbit coupling", "program": "dft", "known_error": "In our tests on 54 crystals with direct gaps over 1.2 eV, it missed the refractive index measured below the gap by 3% on average, while Abbe numbers were about a quarter too high, and absorption near the edge was often only half the measured."}, "notes": ["The remaining notes are on the crystal's structure and ground state.", "The gap in r²SCAN is typically 20 to 30% too narrow, by our tests."], "structure": {"cell": {"a": 5.166, "c": 12.607}, "sites": [["Na", "6c", 0, 0, 0.2506], ["Li", "3a", 0, 0, 0], ["Al", "3b", 0, 0, 0.5], ["H", "18f", 0.0195, 0.4591, 0.2461]], "relaxed_in": "r²SCAN", "starting_structure": "a calculated one from the Alexandria database"}, "values": {"refractive_index_at_long_wavelengths": 1.79, "electronic_permittivity": 3.22, "refractive_index_at_589_nm": 1.84, "birefringence_at_long_wavelengths": 0.003, "birefringence_at_589_nm": 0.004, "abbe_number": 25, "onset_of_direct_absorption_at_1_per_μm_eV": 4.76, "onset_above_band_gap_eV": 0.71, "onset_of_direct_absorption_at_10_per_μm_eV": 5.26, "direct_absorption_at_589_nm_per_μm": 0, "efficiency_of_an_ideal_solar_cell_0.5_μm_thick_by_direct_absorption_percent": 0.0}, "ground_state": {"method": "r²SCAN", "program": "dft", "energy_above_hull_meV_per_atom": 0, "magnetic_order": "none"}, "notes_on_the_results": {"notes": ["Every transition is moved up by 0.48 eV, which makes the least direct gap 4.45 eV, as in HSE06. The band gap in HSE06 is 4.04 eV, and without phonons nothing is absorbed between the two.", "The transition across r²SCAN's least direct gap, at Γ, is forbidden or nearly so: its Kane energy 2|p|²/m is under 0.01 eV. The first transition at that point whose mean Kane energy is 1 eV or more lies 2.33 eV higher.", "Direct absorption that is under 1 per μm, but can still matter in a thick piece, begins at the least direct gap of 4.45 eV.", "The polarisations' onsets lie close together: their spread, from where one reaches 1 per μm to where all do, is 0.02 eV.", "Up to 11 eV, the mean ε₂, smoothed by 0.1 eV, has peaks of 8.4 at 7.2 eV and 8.8 at 8.0 eV.", "The onsets share the error of HSE06's gap. In our tests on crystals other than halides to which it gave 4 to 6 eV, HSE06 missed 14 measured band gaps by 0.4 eV on average, nearly always too narrow, and 28 edges of absorption by as much, either way."]}, "run_times": {"this_property": ["HSE06 single point (10 atoms, 4×4×4 k-mesh): 7 s on 16 vCPUs (Intel Xeon).", "r²SCAN single point with independent-particle optics (10 atoms, 6×6×6 k-mesh, 40 bands, k·p interpolation between the k-points): 20 s on 4 vCPUs (Intel Xeon).", "r²SCAN single point with independent-particle optics (10 atoms, 6×6×6 k-mesh, 1 k-point for the optics, 16 empty bands): 5 s on 4 vCPUs (Intel Xeon).", "Together these used 3.5 vCPU-minutes."]}}